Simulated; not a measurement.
{"formula": "Tl2MgCoF6", "space_group": "Fm-3m", "property": "relaxed structure and formation energy", "method": {"name": "r²SCAN+U (U = 2.3 eV on Co)", "program": "our DFT code", "known_error": "On oxides and halides with a U in our tests, it missed measured formation enthalpies by 0.03 eV per atom and volumes by 1% on average. Its competing phases and elements may have used any of our builds. Put on one zero, their energies agreed within 0.13 meV per atom in nine of ten, but about one magnetic run in fifty ended in another state."}, "notes": ["A learned potential took the relaxation's first steps, and DFT finished it. No distortion of lower symmetry was looked for, except any that an order of spins or orbitals brings, so the crystal may be unstable against one.", "The values with spin–orbit coupling rest on a further run, with no atom moved and the spins started along c. All the others leave it out. In our tests on six compounds, our DFT code and VASP differed by 0.01 eV per atom on average in the coupling's effect on the formation energy.", "The hull is built from a list of measured and predicted phases of these elements, in the same method. Most of those were relaxed by a learned potential and then loosely by DFT, which in a few left the potential's cell as it was.", "The energies of the metals with a U, and of O₂, F₂ and Cl₂, each have a shift that is fitted to measured formation enthalpies.", "In our tests on fluorides of Cr and Co, the method favoured the metal's higher valence by about 0.2 eV per metal atom, which bears on the energy above the hull.", "The formation energy is relative to hcp Tl, hcp Mg, Co's fitted energy and F₂'s fitted energy.", "Our list of phases has no other structure of this formula, so none was compared.", "Its gap is called direct or indirect in the zone of the magnetic cell, which is twice as large as the crystal's primitive cell and folds its bands.", "In our tests on five chlorides and bromides, the gap in r²SCAN with a U was up to 1.5 eV too narrow. We have tested no fluoride, whose gap may be several eV too narrow.", "r²SCAN+U can choose the wrong magnetic order, or give one to a crystal that really has none.", "With a U, an order of the d orbitals can distort a crystal far more than it really does."], "caution": "Some of these results are doubtful; see the notes after them.", "structure": {"cell": {"a": 8.216}, "sites": [["Tl", "8c", 0.25, 0.25, 0.25], ["Mg", "4a", 0, 0, 0], ["Co", "4b", 0.5, 0.5, 0.5], ["F", "24e", 0.2467, 0, 0]], "relaxed_in": "r²SCAN+U (U = 2.3 eV on Co)", "before_relaxation": {"source": "a calculated one from the Alexandria database", "space_group": "I4/mmm", "cell": {"a": 5.838, "c": 8.499}, "sites": [["Tl", "4d", 0, 0.5, 0.25], ["Mg", "2a", 0, 0, 0], ["Co", "2b", 0, 0, 0.5], ["F", "4e", 0, 0, 0.2405], ["F", "8h", 0.2505, 0.2505, 0]]}}, "values": {"formation_energy_eV_per_atom": -2.645, "energy_above_hull_meV_per_atom": 1, "band_gap_eV": 3.89, "gap_is_direct": false, "least_direct_gap_eV": 3.92, "density_g_per_cm3": 7.26, "volume_Å3_per_atom": 13.86, "magnetic_order": "antiferromagnetic", "kind_of_order_is_decided_in_this_method": true, "net_moment_μB_per_formula_unit": 0.0, "formation_energy_with_spin_orbit_eV_per_atom": -2.606, "band_gap_with_spin_orbit_eV": 3.88, "dimensions_of_bonding": 3, "is_polar": false, "nearest_neighbours_Å": {"Mg–F": 2.03, "Co–F": 2.08, "Tl–F": 2.9}, "neighbours": {"Tl": "12 F at 2.90 Å [TlF₁₂ cuboctahedron]", "Mg": "6 F at 2.03 Å [MgF₆ octahedron]", "Co": "6 F at 2.08 Å [CoF₆ octahedron]", "F": "1 Mg at 2.03 Å, 1 Co at 2.08 Å and 4 Tl at 2.90 Å"}, "shortest_distances_of_other_pairs_Å": {"Tl–Mg": 3.56, "Tl–Co": 3.56}, "lowest_mixture_of_other_formulas": [{"formula": "TlCoF3", "space_group": "Pm-3m", "share_of_atoms": 0.5, "formation_energy_eV_per_atom": -2.211, "structure_is_from": "the Materials Project"}, {"formula": "TlMgF3", "space_group": "Pm-3m", "share_of_atoms": 0.5, "formation_energy_eV_per_atom": -3.081, "structure_is_from": "the Materials Project"}], "energy_above_that_mixture_meV_per_atom": 1}, "notes_on_the_results": {"notes": ["The lowest orders that were compared lie within 1 meV per magnetic atom of each other, so in this method the crystal would order only below about 10 K, if at all, unless other pairs of spins couple more strongly.", "The crystal's relaxation began in space group I4/mmm with 10 atoms in the primitive cell, and ended within 0.03 Å of the higher symmetry of space group Fm-3m.", "Through its 12 F, Tl shares faces with 6 Tl, 4 Mg and 4 Co, and corners with 12 Tl. Through its 6 F, Mg shares faces with 8 Tl, and corners with 6 Co. Through its 6 F, Co shares faces with 8 Tl, and corners with 6 Mg.", "Occupations of the d shells' natural orbitals, out of 1 for each spin, with U = 2.3 eV on Co: Co, majority 1.00 × 5 and minority 1.00 × 2, 0.08 × 2, 0.03.", "The electrons with a U may settle in several states, and this is the lowest that a search found in this cell. The orbitals with a U have less symmetry than the starting structure, and the atoms were free to follow."]}, "run_times": {"relaxation_and_ground_state": ["The learned potential PET-OMat, first guess at the structure, which DFT may not use (10 atoms): 10 s on 4 vCPUs (AMD EPYC).", "Our DFT code, r²SCAN+U single point (10 atoms, 75 k-points, spin-polarised): 16 s on 4 vCPUs (Intel Xeon).", "Our DFT code, r²SCAN+U search for the lowest filling of the orbitals, 3 runs (spin-polarised, light settings): from 12 s to 71 s (both of those: 10 atoms, 16 k-points) on 4 vCPUs, summing to 1.7 min.", "Our DFT code, r²SCAN+U single point, 10 runs: from 4 s (10 atoms, 4×4×4 k-mesh, light settings) to 15 s (20 atoms, 32 k-points, spin-polarised, light settings) on 4 vCPUs, summing to 1.8 min.", "Our DFT code, r²SCAN+U relaxation, 2 runs (10 atoms, spin-polarised): 17 s (4×4×4 k-mesh, 6 steps) and 30 s (75 k-points, 7 steps) on 4 vCPUs.", "Our DFT code, r²SCAN+U relaxation, 5 runs (spin-polarised): from 13 s (20 atoms, 36 k-points, 2 steps) to 27 s (10 atoms, 432 k-points, 2 steps) on 16 vCPUs, summing to 1.7 min.", "Our DFT code, r²SCAN+U single point with band energies, 3 runs (20 atoms, spin-polarised): from 7 s (24 k-points, bands at 13 k-points) to 38 s (216 k-points, bands at 97 k-points) on 16 vCPUs (Intel Xeon), summing to 73 s.", "Our DFT code, r²SCAN+U+SOC single point with band energies (20 atoms, 24 k-points, bands at 13 k-points): 31 s on 16 vCPUs (Intel Xeon).", "Together these used 74 vCPU-minutes."]}}